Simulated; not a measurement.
{"formula": "La2Au4GeSi3", "space_group": "P-4m2", "property": "plasma frequency and Fermi velocity", "method": {"name": "r²SCAN", "program": "The DFT code and BoltzTraP2 26.3.1", "known_error": "In our tests on 28 metals, its plasma frequencies missed the measured ones by 13% in the median and were mostly too high, most of all in the magnets Fe and FeSn, at 1.7 and 2.6 times the measured."}, "notes": ["BoltzTraP2 interpolated the bands from 660 irreducible k-points. The sums over the Fermi surface are at 300 K, without spin–orbit coupling. The plasma frequency is Drude's, unscreened. All electrons are taken to have one mean free path λ, which isn't calculated. Correlations that make electrons heavier are left out."], "structure": {"cell": {"a": 4.44, "c": 10.182}, "sites": [["La", "2g", 0, 0.5, 0.2496], ["Au", "1a", 0, 0, 0], ["Au", "1b", 0.5, 0.5, 0], ["Au", "2g", 0, 0.5, 0.6291], ["Ge", "1c", 0.5, 0.5, 0.5], ["Si", "1d", 0, 0, 0.5], ["Si", "2g", 0, 0.5, 0.8706]], "relaxed_in": "r²SCAN", "starting_structure": "a calculated one from the Alexandria database"}, "values": {"plasma_frequency_eV": 4.27, "rms_fermi_velocity_1e5_m_per_s": 6.72, "resistivity_times_mean_free_path_1e-16_ohm_m2": 20.1, "lowest_plasma_frequency_eV": 3.02, "highest_plasma_frequency_eV": 4.78, "resistivity_times_mean_free_path_along_best_axis_1e-16_ohm_m2": 16.4, "resistivity_times_mean_free_path_along_worst_axis_1e-16_ohm_m2": 36.5}, "ground_state": {"method": "r²SCAN", "program": "dft", "energy_above_hull_meV_per_atom": 20, "magnetic_order": "none"}, "notes_on_the_results": {"notes": ["The plasma frequency is 4.78 eV in the ab plane and 3.02 along c, with a root mean square of 4.27. On their own k-mesh, these sums have 0.31 states per eV and atom at the Fermi level.", "The resistivity times λ is 16.4 × 10⁻¹⁶ Ω m² in the ab plane and 36.5 along c, with a harmonic mean of 20.1."]}, "run_times": {"this_property": ["r²SCAN single point with band energies (10 atoms, 256 k-points, bands at 50 k-points): 27 s on 4 vCPUs (AMD EPYC).", "r²SCAN single point with band energies, 6 runs (10 atoms, 256 k-points): from 11 s (bands at 115 k-points) to 30 s (bands at 320 k-points) on 16 vCPUs (AMD EPYC), summing to 2.2 min.", "BoltzTraP2, band interpolation and Boltzmann transport, 4 runs (10 atoms, 4 bands): from 5 s (50 irreducible k-points) to 12 s (660 irreducible k-points) on 4 vCPUs (AMD EPYC), summing to 30 s.", "Together these used 39 vCPU-minutes."]}}